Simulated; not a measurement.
{"formula": "C15H19NO2", "space_group": "P-1", "property": "electric field gradients and quadrupole couplings", "method": {"name": "r²SCAN+rVV10", "program": "dft", "known_error": "In our tests on 74 crystals, 83 quadrupole couplings of various elements lay typically 10% from the measured ones, and within 25% four times in five, though small ones can be far off."}, "notes": ["The gradients are for atoms at rest. Vzz is the tensor's principal value of largest size. A coupling is the size of eQVzz/h, for the isotope's tabulated quadrupole moment Q (Stone, IAEA, INDC(NDS)-0833, 2021). A site's number counts its element's sites in the structure's order.", "Our tests had no ²H, and no ¹⁴N in a molecule. Where water or a CH₃, NH₃ or NH₄ group turns, a measured coupling is an average, and can be far smaller.", "The remaining notes are on the crystal's structure and ground state.", "In a crystal of molecules, the gap in r²SCAN+rVV10 was typically 35 to 45% narrower than by G₀W₀ in our tests."], "caution": "Some of these results are doubtful; see the notes after them.", "values": {"sites": {"C1": {"Vzz_1e21_V_per_m2": 2.72, "asymmetry": 0.62}, "C2": {"Vzz_1e21_V_per_m2": -0.61, "asymmetry": 0.94}, "C3": {"Vzz_1e21_V_per_m2": 2.58, "asymmetry": 0.64}, "C4": {"Vzz_1e21_V_per_m2": 0.81, "asymmetry": 0.82}, "C5": {"Vzz_1e21_V_per_m2": 3.96, "asymmetry": 0.3}, "C6": {"Vzz_1e21_V_per_m2": -0.73, "asymmetry": 0.83}, "C7": {"Vzz_1e21_V_per_m2": 0.41, "asymmetry": 0.92}, "C8": {"Vzz_1e21_V_per_m2": -0.66, "asymmetry": 0.57}, "C9": {"Vzz_1e21_V_per_m2": 0.79, "asymmetry": 1.0}, "C10": {"Vzz_1e21_V_per_m2": 3.55, "asymmetry": 0.5}, "C11": {"Vzz_1e21_V_per_m2": 2.75, "asymmetry": 0.56}, "C12": {"Vzz_1e21_V_per_m2": -0.85, "asymmetry": 0.93}, "C13": {"Vzz_1e21_V_per_m2": 0.63, "asymmetry": 0.53}, "C14": {"Vzz_1e21_V_per_m2": -2.98, "asymmetry": 0.98}, "C15": {"Vzz_1e21_V_per_m2": 0.83, "asymmetry": 0.88}, "H1": {"Vzz_1e21_V_per_m2": 2.81, "asymmetry": 0.01, "isotope": "2H", "quadrupole_coupling_size_MHz": 0.194, "highest_NQR_line_MHz": 0.146}, "H2": {"Vzz_1e21_V_per_m2": 2.78, "asymmetry": 0.01, "isotope": "2H", "quadrupole_coupling_size_MHz": 0.192, "highest_NQR_line_MHz": 0.144}, "H3": {"Vzz_1e21_V_per_m2": 2.82, "asymmetry": 0.04, "isotope": "2H", "quadrupole_coupling_size_MHz": 0.195, "highest_NQR_line_MHz": 0.148}, "H4": {"Vzz_1e21_V_per_m2": 2.81, "asymmetry": 0.05, "isotope": "2H", "quadrupole_coupling_size_MHz": 0.194, "highest_NQR_line_MHz": 0.148}, "H5": {"Vzz_1e21_V_per_m2": 2.57, "asymmetry": 0.08, "isotope": "2H", "quadrupole_coupling_size_MHz": 0.178, "highest_NQR_line_MHz": 0.137}, "H6": {"Vzz_1e21_V_per_m2": 2.78, "asymmetry": 0.02, "isotope": "2H", "quadrupole_coupling_size_MHz": 0.192, "highest_NQR_line_MHz": 0.145}, "H7": {"Vzz_1e21_V_per_m2": 2.67, "asymmetry": 0.07, "isotope": "2H", "quadrupole_coupling_size_MHz": 0.185, "highest_NQR_line_MHz": 0.142}, "H8": {"Vzz_1e21_V_per_m2": 2.8, "asymmetry": 0.01, "isotope": "2H", "quadrupole_coupling_size_MHz": 0.194, "highest_NQR_line_MHz": 0.146}, "H9": {"Vzz_1e21_V_per_m2": 2.75, "asymmetry": 0.02, "isotope": "2H", "quadrupole_coupling_size_MHz": 0.19, "highest_NQR_line_MHz": 0.143}, "H10": {"Vzz_1e21_V_per_m2": 2.75, "asymmetry": 0.01, "isotope": "2H", "quadrupole_coupling_size_MHz": 0.19, "highest_NQR_line_MHz": 0.143}, "H11": {"Vzz_1e21_V_per_m2": 2.76, "asymmetry": 0.02, "isotope": "2H", "quadrupole_coupling_size_MHz": 0.191, "highest_NQR_line_MHz": 0.144}, "H12": {"Vzz_1e21_V_per_m2": 2.76, "asymmetry": 0.02, "isotope": "2H", "quadrupole_coupling_size_MHz": 0.191, "highest_NQR_line_MHz": 0.144}, "H13": {"Vzz_1e21_V_per_m2": 2.84, "asymmetry": 0.01, "isotope": "2H", "quadrupole_coupling_size_MHz": 0.196, "highest_NQR_line_MHz": 0.148}, "H14": {"Vzz_1e21_V_per_m2": 2.79, "asymmetry": 0.02, "isotope": "2H", "quadrupole_coupling_size_MHz": 0.193, "highest_NQR_line_MHz": 0.145}, "H15": {"Vzz_1e21_V_per_m2": 2.82, "asymmetry": 0.0, "isotope": "2H", "quadrupole_coupling_size_MHz": 0.195, "highest_NQR_line_MHz": 0.146}, "H16": {"Vzz_1e21_V_per_m2": 2.75, "asymmetry": 0.01, "isotope": "2H", "quadrupole_coupling_size_MHz": 0.19, "highest_NQR_line_MHz": 0.143}, "H17": {"Vzz_1e21_V_per_m2": 2.72, "asymmetry": 0.01, "isotope": "2H", "quadrupole_coupling_size_MHz": 0.188, "highest_NQR_line_MHz": 0.142}, "H18": {"Vzz_1e21_V_per_m2": 2.61, "asymmetry": 0.09, "isotope": "2H", "quadrupole_coupling_size_MHz": 0.18, "highest_NQR_line_MHz": 0.139}, "H19": {"Vzz_1e21_V_per_m2": 2.74, "asymmetry": 0.0, "isotope": "2H", "quadrupole_coupling_size_MHz": 0.189, "highest_NQR_line_MHz": 0.142}, "O1": {"Vzz_1e21_V_per_m2": -14.3, "asymmetry": 0.25, "isotope": "17O", "quadrupole_coupling_size_MHz": 8.82, "highest_NQR_line_MHz": 2.61}, "O2": {"Vzz_1e21_V_per_m2": -18.5, "asymmetry": 0.87, "isotope": "17O", "quadrupole_coupling_size_MHz": 11.4, "highest_NQR_line_MHz": 3.09}, "N": {"Vzz_1e21_V_per_m2": -7.93, "asymmetry": 0.13, "Vzz_axis": "at 82° to its shortest bond (to C)", "isotope": "14N", "quadrupole_coupling_size_MHz": 3.92, "highest_NQR_line_MHz": 3.06}}}, "structure": {"cell": {"a": 7.972, "b": 8.529, "c": 9.379, "alpha": 99.74, "beta": 98.19, "gamma": 110.06}, "sites": [["C", "2i", -0.0049, 0.3088, 0.1616], ["C", "2i", 0.066, 0.2547, 0.2959], ["C", "2i", 0.1126, 0.3161, 0.0717], ["C", "2i", 0.1542, 0.1355, 0.2245], ["C", "2i", 0.2167, 0.5778, 0.4364], ["C", "2i", 0.2428, 0.4093, 0.3877], ["C", "2i", 0.2548, 0.1841, 0.7262], ["C", "2i", 0.2625, 0.267, 0.1444], ["C", "2i", 0.2864, 0.7537, 0.1981], ["C", "2i", 0.3469, 0.3767, 0.7552], ["C", "2i", 0.3796, 0.4131, 0.2837], ["C", "2i", 0.3894, 0.1103, 0.6691], ["C", "2i", 0.3981, 0.8763, 0.1153], ["C", "2i", 0.4307, 0.7312, 0.3122], ["C", "2i", 0.4422, -0.0036, 0.7622], ["H", "2i", 0.0322, 0.7962, 0.6374], ["H", "2i", 0.0556, 0.019, 0.1469], ["H", "2i", 0.1136, 0.3642, 0.9717], ["H", "2i", 0.1182, 0.6485, 0.8491], ["H", "2i", 0.1047, 0.586, 0.3592], ["H", "2i", 0.124, 0.1438, 0.6479], ["H", "2i", 0.1862, 0.5887, 0.5467], ["H", "2i", 0.1902, 0.6325, 0.1267], ["H", "2i", 0.2093, 0.8148, 0.2594], ["H", "2i", 0.2414, 0.1029, 0.3058], ["H", "2i", 0.2229, 0.1487, 0.8286], ["H", "2i", 0.2945, 0.3735, 0.4864], ["H", "2i", 0.3467, 0.2289, 0.0748], ["H", "2i", 0.3276, 0.9189, 0.8032], ["H", "2i", 0.3183, 0.9364, 0.0567], ["H", "2i", 0.3407, 0.0461, 0.5516], ["H", "2i", 0.4456, 0.8056, 0.0318], ["H", "2i", 0.4854, 0.3729, 0.3341], ["H", "2i", 0.4874, 0.9079, 0.6945], ["O", "2i", 0.2755, 0.4813, 0.7844], ["O", "2i", 0.3811, 0.7234, 0.4503], ["N", "2i", 0.4774, 0.5822, 0.2608]], "relaxed_in": "r²SCAN+rVV10", "starting_structure": "a measured one from the Crystallography Open Database"}, "ground_state": {"method": "r²SCAN+rVV10", "program": "dft", "energy_above_hull_meV_per_atom": 165, "magnetic_order": "none"}, "notes_on_the_results": {"notes": ["By Löwdin's projections, N's p orbital along the axis of Vzz holds 1.58 electrons, and the two across it 1.18 each on average. These counts move charge from anions to cations, so they compare only between sites with like neighbours, and to about 0.03 electron. In our tests such counts followed large changes of a gradient, but not always those of about 10%.", "Where the asymmetry is near 1, Vzz's sign and axis say little.", "The remaining notes are on the crystal's structure and ground state.", "Its volume ends 8% smaller than in the measured structure from which it began. The calculation leaves out thermal and zero-point expansion."]}, "run_times": {"this_property": ["r²SCAN+rVV10 single point with electric field gradients (74 atoms, 80 k-points): 38 s on 16 vCPUs (Intel Xeon).", "r²SCAN+rVV10 single point (74 atoms, 80 k-points): 54 s on 16 vCPUs (Intel Xeon).", "Together these used 25 vCPU-minutes."]}}